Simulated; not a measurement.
{"formula": "NpF5", "space_group": "I4/m", "property": "a calculation that gave no result", "of": {"calculation": "a calculation of field gradients", "settings": {"element": "F", "spin_orbit": false}}, "method": {"name": "a calculation of field gradients, for the crystal as relaxed in r²SCAN+rVV10", "program": "dft"}, "notes": ["The remaining notes are on the crystal's structure and ground state.", "A partly filled 5f shell has several states in r²SCAN, and a calculation can end in one that is up to 0.1 eV per atom above the lowest, with another gap and another ranking of the magnetic orders.", "The ground state's moments on neptunium are the spins alone, without the orbital moments that spin–orbit coupling brings. The real moments on neptunium, and their order, may be quite different, or they may vanish.", "r²SCAN puts the filled 5f levels of neptunium too high and the empty ones too low, so the real gap may be much wider than r²SCAN's, as it was by 1.5 to 2 eV in our tests of three dioxides.", "r²SCAN+rVV10 can choose the wrong magnetic order, or give one to a crystal that really has none."], "caution": "The crystal's structure or ground state is in some doubt; see the notes after the results.", "structure": {"cell": {"a": 6.332, "c": 4.464}, "sites": [["Np", "2a", 0, 0, 0], ["F", "2b", 0, 0, 0.5], ["F", "8h", 0.1107, 0.2969, 0]], "relaxed_in": "r²SCAN+rVV10", "starting_structure": "a calculated one from the Alexandria database"}, "ground_state": {"method": "r²SCAN+rVV10", "program": "dft", "energy_above_hull_meV_per_atom": 22, "magnetic_order": "antiferromagnetic"}, "notes_on_the_results": {"notes": ["The electrons settled in another state when they were calculated again.", "The remaining notes are on the crystal's structure and ground state.", "Learned potentials relaxed some other structures of this formula and put them higher, and DFT didn't calculate them, so one may still be lower.", "In its magnetic order, a distortion strains the crystal by up to 1.3% and shifts atoms by up to 0.02 Å, which is averaged out in the structure that is given."]}, "run_times": {"this_calculation": ["r²SCAN+rVV10 single point with electric field gradients, 3 runs (12 atoms, 240 k-points, spin-polarised): 47 to 93 s each on 16 vCPUs (Intel Xeon), summing to 3.2 min."]}}